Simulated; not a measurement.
{"material": "amorphous SiO₂/largely crystalline HfO₂ with an oxide layer of 50% Sc and 50% Y", "family": "dipole layers between amorphous silica and largely crystalline hafnia", "design": {"dopant": "Y", "codopant": "Sc", "share": 50}, "added_cations_1e14_per_cm2": {"Sc": 3.63, "Y": 3.63}, "method": "Learned potentials made this structure. NEP89 quenched the two films, and PET-MAD relaxed them, and then, with every mass set to 25 u, melted the middle of the stack at 5000 K, held it at 3200 K for 4.5 ps, cooled it to 1400 K in 9 ps and then to 100 K, and relaxed it. r²SCAN at 500 eV (PAW, Γ point, dipole correction) then relaxed it for up to 12 steps, towards 0.12 eV/Å. Atoms tagged 0 stayed where the potentials put them, and those tagged 2 moved as one body. The undoped stacks' and crystalline oxides' values were calculated beforehand in the DFT code, with the same PAW files. A threshold shift is the vacuum step of a blank, which is the same stack with a layer of HfO₂, less this stack's.", "check_against_measurements": "This method missed its check: for six elements, differences between mean shifts were 0.32 V off, where 0.25 was allowed and predicting no change gives 0.44. That supports a large change's direction, and not its size. The other quantities are unchecked. Measured with Sc alone, in other stacks: −0.05 V for a whole film of its oxide, with fixed charge taken out (Adachi et al., ECS Transactions 11(4), 157, 2007). Measured with Y alone, in other stacks: −0.14 V for 0.1 nm of its oxide, and −0.22 V for 0.7 nm (Zheng et al., IEEE Transactions on Electron Devices, 2022).", "limits": "There is no silicon channel, gate metal or fixed charge, and the layer was put at the interface by hand. The potentials have no explicit long-range electrostatics. PET-MAD's energies favour large dipoles more than r²SCAN's do, so it probably exaggerates differences between layers. The slab's free faces can set its gap. The melt's height is fixed by an assumed volume for each oxide, which the added thickness mostly repeats.", "note": "This is one small glass. Its step scatters from glass to glass by 0.6 to 1.2 V, depending on the layer, so only the mean of many is a prediction. A state's shares are as the DFT code divides it among the atoms, and another division would give other shares.", "zero_of_the_shifts": "The blank only adds HfO₂ to HfO₂, which should shift nothing, yet its vacuum step lies 0.26 ± 0.05 V from that of the stack with no layer, for an unknown cause. So the zero of these shifts is unsure by about that much, and those from the blank were mostly more negative than the measured ones.", "threshold_shift_of_all_cells_V": {"mean": -0.287, "standard_error": 0.081, "cells": 128, "mean_from_the_stack_with_no_layer": -0.023}, "r2SCAN": {"vacuum_step_hafnia_less_silica_eV": -2.171, "slab_gap_eV": 3.466, "highest_filled_state_shares": {"O": 0.94, "Si": 0.04, "Hf": 0.0, "Sc": 0.02, "Y": 0.0}, "lowest_empty_state_shares": {"O": 0.39, "Si": 0.0, "Hf": 0.61, "Sc": 0.0, "Y": 0.0}, "threshold_shift_V": 1.172, "largest_force_left_eV_per_angstrom": 0.057, "dopants": {"Sc": {"effective_coordination_number": 4.51, "oxygen_bond_angstrom": 2.025, "share_of_its_oxygens_on_Si": 0.47, "share_of_its_oxygens_on_Hf": 0.47}, "Y": {"effective_coordination_number": 5.27, "oxygen_bond_angstrom": 2.257, "share_of_its_oxygens_on_Si": 0.53, "share_of_its_oxygens_on_Hf": 0.42}}, "Si_O_Si_bridges": 41, "oxygens_on_one_Si": 14, "O_O_bonds": 0}, "structure_from_the_learned_potentials": {"cell_angstrom": [10.5, 10.5, 29.0], "elements": "O O Si Si Si Si O Si O O O Si O O O O O O O O Si Si Si Si O O O O O O O Si O O O O O O Si O Si O O O Si Si Si Si O O Si Si Si O O O Si O O O O O O Si Si Si O O O O O O Hf O O O Hf O Hf O O Hf Hf O Hf O O O O Hf O Hf Hf O O O O O O O O O O O O O O O O Hf O O Hf Hf O Hf O O O O Hf Hf Hf O Hf Hf Hf Hf O O O O O O Hf O O O O Hf Hf O O Hf Sc Y O O Y Y O Sc O O Sc O O O O O O O Y Sc", "tags": "01000011111001110101001001000010001001101101101111101111101100010011000011211122222122212221112211222121211111121222211212121221121122211211212111111111111111111111", "positions_angstrom": [[1.488, 1.186, 6.926], [3.494, 1.31, 10.016], [5.208, 3.607, 6.27], [2.001, 6.512, 8.491], [0.108, 1.765, 7.621], [2.524, 10.424, 6.7], [9.361, 2.139, 11.212], [8.16, 1.147, 11.748], [1.556, 2.678, 11.156], [2.264, 8.857, 11.531], [7.002, 2.282, 11.815], [10.142, 4.735, 7.921], [2.964, 9.984, 8.219], [10.22, 8.944, 10.082], [4.629, 9.597, 10.267], [7.979, 8.494, 17.317], [0.076, 7.246, 5.127], [0.051, 8.603, 12.824], [6.92, 10.474, 6.139], [4.325, 9.227, 13.081], [5.449, 0.636, 6.473], [6.545, 5.991, 6.412], [3.059, 2.046, 11.426], [3.738, 6.014, 6.135], [5.057, 3.62, 7.887], [4.464, 5.265, 9.884], [7.717, 6.801, 5.656], [5.443, 2.107, 5.794], [2.614, 6.814, 5.303], [1.752, 9.341, 5.769], [2.392, 6.861, 9.98], [5.653, 4.68, 8.95], [9.348, 0.839, 7.112], [1.266, 7.563, 7.495], [8.186, 7.396, 10.102], [9.539, 5.99, 7.1], [3.376, 6.123, 7.72], [4.391, 7.345, 11.501], [8.967, 5.913, 10.469], [9.103, 8.836, 6.242], [3.937, 8.901, 11.549], [0.295, 1.578, 9.176], [10.342, 3.314, 7.14], [8.415, 0.611, 13.218], [6.867, 3.917, 11.649], [9.23, 7.217, 6.056], [2.409, 1.472, 14.293], [7.916, 7.422, 16.039], [4.13, 3.111, 11.814], [9.175, 4.829, 9.253], [0.333, 1.713, 10.776], [4.172, 0.146, 9.098], [3.544, 6.106, 10.868], [6.595, 3.999, 10.036], [8.157, 5.061, 11.679], [10.236, 6.355, 11.337], [0.645, 9.209, 11.42], [7.96, 9.428, 8.336], [0.583, 0.312, 11.542], [8.027, 10.264, 10.785], [6.523, 4.466, 5.844], [3.907, 4.44, 5.707], [3.986, 0.092, 5.953], [8.568, 9.009, 9.832], [1.427, 7.761, 5.878], [8.323, 10.082, 6.91], [2.822, 1.049, 12.745], [2.892, 5.468, 12.198], [5.176, 6.732, 5.945], [1.083, 5.178, 8.531], [6.45, 5.825, 8.063], [5.37, 0.556, 8.092], [7.337, 1.575, 19.741], [6.488, 6.74, 15.918], [7.522, 4.251, 22.051], [0.811, 1.27, 14.732], [5.538, 9.612, 18.28], [9.339, 5.578, 20.167], [7.522, 8.032, 23.43], [0.527, 6.785, 21.848], [4.022, 4.257, 22.06], [5.773, 5.368, 22.334], [4.02, 8.035, 23.436], [5.008, 9.027, 16.391], [5.772, 0.124, 22.342], [0.522, 4.256, 22.06], [9.272, 1.486, 23.823], [4.064, 0.515, 18.109], [2.271, 1.491, 23.83], [4.022, 2.787, 23.454], [5.772, 1.488, 23.82], [0.466, 6.792, 19.704], [7.65, 6.958, 19.768], [8.971, 3.291, 16.153], [2.272, 9.183, 23.867], [2.272, 3.936, 23.873], [9.235, 0.621, 19.891], [0.029, 8.916, 16.216], [9.268, 3.931, 23.872], [0.525, 9.51, 22.05], [4.014, 1.538, 21.867], [5.811, 5.602, 20.25], [2.27, 6.741, 23.814], [9.244, 8.193, 19.642], [7.52, 1.533, 21.865], [10.498, 3.002, 18.295], [4.0, 5.964, 14.627], [8.378, 8.106, 14.61], [7.867, 3.181, 18.685], [5.962, 4.345, 18.426], [9.067, 0.599, 16.472], [4.01, 6.786, 21.85], [9.662, 9.545, 18.026], [0.524, 8.033, 23.435], [5.774, 9.179, 23.862], [2.272, 0.129, 22.348], [7.522, 9.506, 22.044], [0.884, 8.272, 18.368], [3.733, 8.448, 18.648], [4.02, 9.51, 22.05], [7.292, 1.941, 16.372], [0.522, 2.786, 23.455], [3.881, 1.588, 19.779], [9.273, 6.736, 23.802], [0.76, 1.683, 19.673], [9.272, 5.367, 22.334], [2.272, 5.373, 22.339], [4.158, 6.83, 19.687], [5.748, 0.264, 20.223], [5.775, 3.933, 23.873], [5.53, 2.816, 19.672], [2.24, 0.331, 20.269], [5.77, 6.739, 23.801], [0.524, 1.538, 21.868], [7.522, 2.784, 23.451], [2.309, 6.066, 20.159], [0.773, 0.509, 17.949], [9.271, 9.176, 23.86], [9.124, 6.275, 16.25], [9.21, 4.525, 17.749], [9.274, 0.123, 22.343], [6.296, 1.009, 15.048], [7.52, 6.78, 21.846], [0.673, 7.023, 16.389], [4.93, 10.196, 14.737], [9.685, 10.014, 14.393], [2.952, 2.951, 14.554], [5.989, 3.388, 16.729], [2.595, 7.166, 13.63], [2.5, 9.641, 17.216], [6.035, 8.088, 19.533], [4.573, 6.862, 16.249], [4.468, 5.727, 17.998], [6.932, 0.649, 17.974], [0.008, 1.94, 16.504], [0.737, 6.362, 14.494], [3.095, 0.312, 15.27], [0.435, 5.698, 17.956], [7.53, 5.664, 18.248], [2.548, 7.715, 16.002], [2.386, 2.825, 19.594], [6.03, 4.489, 12.874], [9.449, 6.554, 13.3], [4.143, 4.223, 13.459]]}, "structure_after_r2SCAN": {"cell_angstrom": [10.5, 10.5, 29.0], "elements": "O O Si Si Si Si O Si O O O Si O O O O O O O O Si Si Si Si O O O O O O O Si O O O O O O Si O Si O O O Si Si Si Si O O Si Si Si O O O Si O O O O O O Si Si Si O O O O O O Hf O O O Hf O Hf O O Hf Hf O Hf O O O O Hf O Hf Hf O O O O O O O O O O O O O O O O Hf O O Hf Hf O Hf O O O O Hf Hf Hf O Hf Hf Hf Hf O O O O O O Hf O O O O Hf Hf O O Hf Sc Y O O Y Y O Sc O O Sc O O O O O O O Y Sc", "tags": "01000011111001110101001001000010001001101101101111101111101100010011000011211122222122212221112211222121211111121222211212121221121122211211212111111111111111111111", "positions_angstrom": [[1.488, 1.186, 6.926], [3.515, 1.327, 9.977], [5.208, 3.607, 6.27], [2.001, 6.512, 8.491], [0.108, 1.765, 7.621], [2.524, 10.424, 6.7], [9.445, 2.201, 11.263], [8.244, 1.173, 11.73], [1.623, 2.708, 11.142], [2.389, 8.996, 11.323], [7.059, 2.27, 11.736], [10.142, 4.735, 7.921], [2.964, 9.984, 8.219], [10.299, 8.983, 9.996], [4.772, 9.624, 10.21], [8.221, 8.618, 17.145], [0.076, 7.246, 5.127], [0.277, 8.573, 12.706], [6.92, 10.474, 6.139], [4.404, 9.226, 12.992], [5.449, 0.636, 6.473], [6.545, 5.991, 6.412], [3.144, 2.115, 11.357], [3.738, 6.014, 6.135], [5.057, 3.62, 7.887], [4.456, 5.261, 9.86], [7.717, 6.801, 5.656], [5.443, 2.107, 5.794], [2.614, 6.814, 5.303], [1.752, 9.341, 5.769], [2.385, 6.865, 9.981], [5.653, 4.68, 8.95], [9.348, 0.839, 7.112], [1.266, 7.563, 7.495], [8.252, 7.423, 10.096], [9.539, 5.99, 7.1], [3.376, 6.123, 7.72], [4.409, 7.355, 11.439], [8.992, 5.916, 10.437], [9.103, 8.836, 6.242], [4.032, 8.932, 11.45], [0.299, 1.587, 9.183], [10.342, 3.314, 7.14], [8.492, 0.658, 13.212], [6.938, 3.914, 11.623], [9.23, 7.217, 6.056], [2.6, 1.515, 14.188], [8.161, 7.535, 15.869], [4.206, 3.195, 11.714], [9.164, 4.817, 9.235], [0.392, 1.752, 10.774], [4.172, 0.146, 9.098], [3.548, 6.104, 10.832], [6.611, 4.023, 10.03], [8.199, 5.079, 11.65], [10.311, 6.32, 11.241], [0.764, 9.248, 11.298], [7.96, 9.428, 8.336], [0.614, 0.34, 11.553], [8.14, 10.283, 10.781], [6.523, 4.466, 5.844], [3.907, 4.44, 5.707], [3.986, 0.092, 5.953], [8.63, 9.027, 9.804], [1.427, 7.761, 5.878], [8.323, 10.082, 6.91], [3.003, 1.089, 12.655], [2.942, 5.493, 12.188], [5.176, 6.732, 5.945], [1.083, 5.178, 8.531], [6.45, 5.825, 8.063], [5.37, 0.556, 8.092], [7.65, 1.719, 19.502], [6.749, 6.823, 15.765], [7.859, 4.41, 21.814], [1.008, 1.29, 14.554], [5.868, 9.728, 18.04], [9.656, 5.732, 19.957], [7.86, 8.191, 23.193], [0.865, 6.944, 21.612], [4.36, 4.416, 21.824], [6.11, 5.526, 22.098], [4.358, 8.194, 23.199], [5.316, 9.135, 16.172], [6.11, 0.282, 22.106], [0.86, 4.415, 21.824], [9.609, 1.645, 23.586], [4.396, 0.63, 17.885], [2.609, 1.65, 23.593], [4.359, 2.946, 23.217], [6.11, 1.647, 23.584], [0.786, 6.934, 19.483], [7.963, 7.098, 19.53], [9.258, 3.416, 15.939], [2.61, 9.342, 23.63], [2.61, 4.094, 23.637], [9.55, 0.743, 19.659], [0.264, 9.024, 16.035], [9.606, 4.09, 23.635], [0.862, 9.669, 21.814], [4.352, 1.697, 21.63], [6.154, 5.741, 20.026], [2.608, 6.9, 23.577], [9.55, 8.335, 19.428], [7.858, 1.692, 21.628], [10.799, 3.136, 18.078], [4.222, 6.036, 14.507], [8.602, 8.209, 14.437], [8.2, 3.354, 18.533], [6.287, 4.48, 18.204], [9.328, 0.715, 16.276], [4.348, 6.945, 21.613], [9.938, 9.691, 17.831], [0.862, 8.192, 23.198], [6.112, 9.338, 23.625], [2.61, 0.288, 22.111], [7.86, 9.665, 21.807], [1.191, 8.432, 18.185], [4.061, 8.548, 18.415], [4.358, 9.669, 21.814], [7.564, 2.033, 16.093], [0.86, 2.945, 23.218], [4.212, 1.721, 19.534], [9.611, 6.895, 23.566], [1.089, 1.826, 19.435], [9.61, 5.526, 22.098], [2.609, 5.532, 22.102], [4.487, 6.952, 19.463], [6.074, 0.399, 19.995], [6.113, 4.092, 23.636], [5.85, 2.948, 19.442], [2.571, 0.464, 20.029], [6.108, 6.898, 23.564], [0.861, 1.697, 21.631], [7.86, 2.943, 23.214], [2.631, 6.202, 19.937], [1.058, 0.65, 17.727], [9.608, 9.335, 23.623], [9.392, 6.404, 16.044], [9.511, 4.646, 17.531], [9.611, 0.282, 22.107], [6.412, 1.171, 14.866], [7.858, 6.938, 21.61], [0.947, 7.153, 16.214], [5.144, 10.28, 14.548], [9.945, 10.078, 14.195], [3.065, 3.006, 14.5], [6.327, 3.502, 16.536], [2.839, 7.275, 13.529], [2.785, 9.771, 17.074], [6.343, 8.224, 19.328], [4.833, 6.982, 16.077], [4.769, 5.827, 17.802], [7.224, 0.803, 17.741], [0.276, 2.058, 16.299], [1.001, 6.417, 14.373], [3.327, 0.392, 15.151], [0.731, 5.833, 17.757], [7.847, 5.802, 18.02], [2.813, 7.857, 15.817], [2.715, 2.947, 19.325], [6.146, 4.441, 12.897], [9.675, 6.572, 13.235], [4.246, 4.274, 13.4]]}, "run_times": ["melt and quench of 2 cells with the learned potential PET-MAD, 64 runs (164 atoms): 2,066 to 5,312 s each on 4 vCPUs (AMD EPYC, Intel Xeon).", "r²SCAN relaxation, 128 runs (164 atoms): 88 to 698 s each on 16 vCPUs (AMD EPYC, Intel Xeon).", "HSE06 single point, 4 runs (164 atoms): 453 to 908 s each on 16 vCPUs (AMD EPYC, Intel Xeon)."]}